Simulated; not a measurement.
{"formula": "Cu2CdSiSe2S2", "space_group": "C2", "property": "point defect", "of": {"defect": "N on Se's site"}, "method": {"name": "DD-RSH-CAM supercell at one k-point, with the atoms held where r²SCAN left them after a search in PBEsol, and corrected for its size", "program": "VASP 6.6.1, with our DFT code for the band gap and the permittivities, and pydefect 0.10.1 for the correction", "known_error": "Four deep acceptors' levels were 0.4 to 1.2 eV deeper than measured."}, "notes": ["Charges from +1 to −1 were calculated, in a supercell of 48 atoms whose images lie 10.3 Å apart. There, at one mean-value k-point, away from Γ, VASP relaxed eight defect structures with PBEsol, and then, with r²SCAN, the best at each charge that the defect held. A relaxation stops, often at its first step in the second functional, once it is predicted to gain under 4 meV more in the first or 8 meV in the second, and that gain is counted. One that runs out of steps may have up to 50 meV left. The size correction (after Kumagai and Oba) uses a static permittivity of 9.6 to 10.7 by axis.", "Only the nearest neighbours are listed, so longer bonds may be left out.", "The remaining notes are on the crystal's structure and ground state.", "r²SCAN puts Cu's and Ag's filled d levels too high, so such a compound's gap is typically 0.6 to 1.1 eV too narrow, and can close."], "caution": "Some of these results are doubtful; see the notes after them.", "values": {"host_band_gap_eV": 2.41, "stable_charges": [0, -1], "further_charges_may_be_stable": true, "transition_levels": [{"charges": "0/-1", "above_valence_band_eV": 1.12, "below_conduction_band_eV": 1.29}]}, "structure": {"cell": {"a": 11.878, "b": 5.59, "c": 5.598, "beta": 117.18}, "sites": [["Cu", "4c", 0.2504, 0, 0.2791], ["Cd", "2a", 0, 0.4972, 0], ["Si", "2b", 0, 0.018, 0.5], ["Se", "4c", 0.1342, 0.7866, 0.8546], ["S", "4c", 0.1269, 0.2277, 0.4059]], "relaxed_in": "r²SCAN", "starting_structure": "a calculated one from the Open Quantum Materials Database"}, "ground_state": {"method": "r²SCAN", "program": "our DFT code", "energy_above_hull_meV_per_atom": 12, "magnetic_order": "none"}, "notes_on_the_results": {"notes": ["VASP then ran DD-RSH-CAM on three of the defect's structures and on the perfect cell, with the atoms held. Those are the states that were stable in r²SCAN or might become so, and the hybrid hasn't tested any other charge. The valence-band top is the perfect cell's highest level, moved by r²SCAN's step from its k-point to the true top, and the gap of 2.4 eV is DD-RSH-CAM's by our DFT code. DD-RSH-CAM's share of exact exchange falls from 100% at short range to 13% at long range, which is the inverse of the crystal's electronic permittivity, and is half way between at 0.4 Å. In our tests DD-RSH-CAM gives Cu₂O its measured gap, but makes those of CuCl, CuBr and CuI 0.5 to 0.8 eV too wide.", "As the Fermi level rises through the gap, the defect's charge goes from 0 to −1. (0/−1) lies 1.12 eV above the valence-band top and 1.29 eV below the conduction-band bottom. No positive state was found to be stable in the gap (but no starting structure put a second hole into the first one's distortion).", "Counting from the valence-band top, the study from r²SCAN's energies, in HSE06's gap of 1.9 eV, has (0/−1) at 0.45 eV. That puts (0/−1) 1.41 eV below HSE06's conduction-band bottom. That study's energy at a charge of 0 isn't plain r²SCAN's, whose self-interaction tends to spread a carrier. The trapped hole's energy is taken from its orbital, as calculated in the same structure without that carrier.", "At a charge of −1, it has 1 Si at 1.68 Å, 2 Cu at 1.98 Å and 1 Cd at 2.23 Å, where Se had 1 Si at 2.29 Å, 2 Cu at 2.44 Å and 1 Cd at 2.65 Å, and lies 0.3 Å off the site. At a charge of 0, with one unpaired electron and 82% of the atoms' spin on one Cu, it has 1 Si at 1.71 Å, 2 Cu at 1.94 Å and 1 Cd at 2.28 Å, where Se had 1 Si at 2.29 Å, 2 Cu at 2.44 Å and 1 Cd at 2.65 Å, and lies 0.3 Å off the site, and 2 Cu atoms have moved 0.7 to 0.8 Å towards the defect's site.", "At a charge of 0, DD-RSH-CAM leaves a force of 1.1 eV/Å, net of any in the perfect cell, on an atom, so that state might gain up to some tenths of an eV by relaxing. With self-interaction taken out, the study in r²SCAN traps a hole 0.45 eV from the valence-band top, at a charge of 0. Methods can differ by half an eV or more on such a carrier, even on one structure."]}, "run_times": {"this_property": ["Our DFT code, r²SCAN DFPT permittivity and Born charges with their ground state (8 atoms, 128 k-points, 726-point k-mesh for the density and further k-points of its own for the field's response): 2.1 min on 16 vCPUs (AMD EPYC).", "Our DFT code, RPA@r²SCAN dielectric matrix at one q-point with its ground state (8 atoms, 4 k-points, 690 empty bands, 150 eV screening cutoff): 13 s on 16 vCPUs (AMD EPYC).", "Our DFT code, DD-RSH-CAM single point (8 atoms, 5×5×5 k-mesh): 2.2 min on 16 vCPUs (AMD EPYC).", "Our DFT code, DD-RSH-CAM's screened stand-in single point with band energies (8 atoms, 5×5×5 k-mesh, bands at 2 k-points): 2.9 min on 16 vCPUs (AMD EPYC).", "Our DFT code, r²SCAN single point (8 atoms, 60 k-points): 9 s on 4 vCPUs (Intel Xeon 6975P-C).", "Our DFT code, HSE06 single point with band energies (8 atoms, 5×5×5 k-mesh, bands at 2 k-points): 2.1 min on 16 vCPUs (AMD EPYC).", "Our DFT code, r²SCAN single point with band energies (8 atoms, 128 k-points, bands at 4 k-points): 16 s on 4 vCPUs (AMD EPYC).", "Our DFT code, r²SCAN DFPT Γ-point phonons, permittivity and Born charges with their ground state (8 atoms, 128 k-points, 363-point k-mesh for the density and further k-points of its own for the field's response): 6.0 min on 4 vCPUs (Intel Xeon 6975P-C).", "pydefect, finite-size charge corrections, 11 runs: 2 to 4 s each on 4 vCPUs, summing to 39 s.", "Its runs, timed or not, include those on the perfect crystal, and the semilocal search for the defect's structures."]}}